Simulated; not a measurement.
{"material": "amorphous SiO₂/largely crystalline HfO₂ with an oxide layer of Mg, at 10.9×10¹⁴ cations/cm²", "family": "thinner and thicker dipole layers between amorphous silica and largely crystalline hafnia", "design": {"dopant": "Mg", "codopant": null, "share": 50, "cations": 12}, "added_cations_1e14_per_cm2": {"Mg": 10.88}, "method": "Learned potentials made this structure. NEP89 quenched the two films, and PET-MAD relaxed them, and then, with every mass set to 25 u, melted the middle of the stack at 5000 K, held it at 3200 K for 4.5 ps, cooled it to 1400 K in 9 ps and then to 100 K, and relaxed it. r²SCAN at 500 eV (PAW, Γ point, dipole correction) then relaxed it for up to 12 steps, towards 0.12 eV/Å. Atoms tagged 0 stayed where the potentials put them, and those tagged 2 moved as one body. The undoped stacks' and crystalline oxides' values were calculated beforehand in the DFT code, with the same PAW files. A threshold shift is the vacuum step of a blank, which is the same stack with a layer of HfO₂, less this stack's. The blank's layer has as many cations as this one. What HSE06 adds to the blank is taken from a blank with eight. No cell was tested for whether bonds still join the silica to the hafnia.", "check_against_measurements": "At this dose the method failed its check. With La, Al and Y, mean shifts from the blank were 0.37 V off, where predicting no shift gives 0.29, though the three came out in the measured order. From the stack with no layer, which wasn't the check's zero, they were 0.20 V off. The measured values were interpolated or scaled from other doses, and the other elements and quantities are unchecked at this one. Measured with Mg alone, in other stacks: −0.2 V (Ritzenthaler et al., ICICDT 2015) and −0.5 V (Sato et al., VLSI Symposium 2008), both at unknown doses.", "limits": "There is no silicon channel, gate metal or fixed charge, and the layer was put at the interface by hand. The potentials have no explicit long-range electrostatics. PET-MAD's energies favour large dipoles more than r²SCAN's do, so it probably exaggerates differences between layers. The slab's free faces can set its gap. The melt's height is fixed by an assumed volume for each oxide, which the added thickness mostly repeats.", "note": "This is one small glass. Its step scatters from glass to glass by 0.6 to 1.2 V, depending on the layer, so only the mean of many is a prediction. A state's shares are as the DFT code divides it among the atoms, and another division would give other shares.", "zero_of_the_shifts": "The blank only adds HfO₂ to HfO₂, which should shift nothing, yet its vacuum step lies 0.41 ± 0.05 V from that of the stack with no layer, for an unknown cause. So the zero of these shifts is unsure by about that much, and those from the blank were mostly more negative than the measured ones.", "threshold_shift_of_all_cells_V": {"mean": -0.498, "standard_error": 0.091, "cells": 128, "mean_from_the_stack_with_no_layer": -0.088}, "r2SCAN": {"vacuum_step_hafnia_less_silica_eV": -0.043, "slab_gap_eV": 4.124, "highest_filled_state_shares": {"O": 0.95, "Si": 0.0, "Hf": 0.05, "Mg": 0.0}, "lowest_empty_state_shares": {"O": 0.49, "Si": 0.05, "Hf": 0.38, "Mg": 0.07}, "threshold_shift_V": -1.981, "largest_force_left_eV_per_angstrom": 0.107, "dopants": {"Mg": {"effective_coordination_number": 4.18, "oxygen_bond_angstrom": 2.007, "share_of_its_oxygens_on_Si": 0.48, "share_of_its_oxygens_on_Hf": 0.52}}, "Si_O_Si_bridges": 42, "oxygens_on_one_Si": 12, "O_O_bonds": 0}, "structure_from_the_learned_potentials": {"cell_angstrom": [10.5, 10.5, 29.0], "elements": "O Si Si Si O O O Si O O O O O O O Si O O Si Si O O Si O O Si O O Si O Si O Si O Si O O O Si O O O O O Si Si O O O Si O O O O Si O O Si O O O O O Si O Si O Si Si Si O O O O O Hf O Hf O O Hf Hf Hf Hf Hf O O O Hf O O O O Hf O Hf O O O O O O O O O O O O O Hf O Hf Hf O Hf Hf O O O O Hf Hf O O O Hf O O Hf O Hf Hf Hf O O O Hf O O O O Hf O O O O O Mg O O Mg Mg O Mg Mg O O O Mg Mg O Mg Mg O Mg Mg O Mg", "tags": "111010100110101011000100100011101000011111101111011010101000010100111010111121111111212121222221221212221222122122211111211122211122221122122121111111111111111111111111", "positions_angstrom": [[3.431, 6.174, 10.272], [5.981, 9.17, 10.416], [2.711, 8.106, 13.633], [6.634, 8.382, 7.536], [5.553, 1.878, 13.043], [3.826, 2.789, 8.851], [7.682, 4.857, 11.305], [9.465, 2.589, 8.304], [0.504, 2.255, 7.84], [8.739, 9.081, 12.825], [1.912, 8.094, 9.494], [0.215, 10.23, 7.798], [6.511, 8.256, 11.649], [9.564, 5.928, 6.117], [6.189, 0.154, 10.96], [0.152, 10.073, 6.162], [1.31, 0.37, 15.394], [2.513, 5.235, 12.701], [8.408, 1.641, 5.867], [4.251, 2.934, 7.312], [5.741, 6.997, 7.538], [4.437, 8.705, 10.145], [5.97, 5.375, 7.459], [7.142, 5.053, 6.395], [6.278, 2.708, 10.51], [5.689, 0.572, 6.129], [8.088, 7.968, 6.993], [10.138, 7.206, 8.427], [9.455, 1.776, 11.362], [0.595, 5.887, 10.451], [6.324, 4.316, 10.491], [8.391, 1.663, 7.502], [3.015, 2.231, 10.134], [6.766, 9.087, 8.979], [2.854, 0.858, 6.175], [1.548, 0.157, 5.503], [4.211, 0.313, 5.459], [9.807, 0.247, 10.861], [0.485, 7.339, 9.783], [2.375, 1.729, 13.441], [5.026, 4.716, 11.426], [6.404, 2.289, 17.802], [2.598, 3.605, 10.882], [4.683, 4.481, 7.012], [10.0, 9.544, 11.927], [3.18, 7.757, 10.453], [7.783, 4.147, 13.959], [9.258, 2.618, 9.903], [3.076, 2.492, 6.25], [1.765, 0.321, 13.862], [7.526, 6.7, 13.348], [6.43, 4.784, 8.895], [10.391, 8.197, 11.084], [9.149, 4.119, 7.908], [8.154, 5.29, 12.902], [2.651, 0.53, 7.785], [1.671, 1.311, 9.913], [9.586, 7.378, 6.894], [9.504, 0.503, 5.469], [8.792, 3.213, 5.469], [6.974, 1.133, 5.279], [4.018, 1.391, 11.039], [6.045, 9.573, 6.624], [5.588, 1.564, 11.449], [5.433, 1.809, 7.166], [8.686, 4.574, 6.414], [8.164, 1.646, 12.226], [7.333, 8.284, 13.071], [3.392, 4.956, 11.357], [1.196, 0.878, 8.419], [9.75, 5.419, 12.713], [10.424, 8.464, 5.996], [8.416, 2.369, 20.04], [4.778, 2.582, 20.013], [1.395, 2.322, 20.113], [8.144, 1.048, 17.211], [10.156, 1.23, 21.906], [3.321, 9.099, 19.446], [6.664, 5.085, 18.867], [3.326, 2.613, 17.647], [4.708, 1.043, 17.682], [1.794, 6.354, 18.385], [10.164, 8.484, 19.534], [8.409, 6.155, 17.988], [6.656, 5.009, 23.295], [1.452, 4.331, 18.33], [4.908, 8.961, 23.659], [0.723, 10.224, 19.361], [4.908, 7.593, 22.189], [1.248, 7.579, 14.089], [3.152, 3.758, 21.709], [6.656, 6.477, 21.9], [10.16, 3.758, 21.712], [10.156, 5.007, 23.297], [3.154, 1.229, 21.904], [0.768, 10.335, 17.189], [4.903, 3.712, 23.659], [1.409, 8.958, 23.661], [8.939, 7.119, 16.326], [10.155, 6.477, 21.904], [5.046, 7.838, 20.031], [1.408, 3.711, 23.671], [1.405, 0.9, 23.721], [8.406, 0.904, 23.72], [5.02, 10.275, 19.361], [8.402, 6.156, 23.718], [6.663, 3.756, 21.712], [4.907, 0.902, 23.713], [3.522, 5.384, 19.259], [4.907, 2.343, 22.188], [6.664, 9.006, 21.706], [10.123, 1.43, 19.698], [1.405, 7.592, 22.186], [1.405, 6.154, 23.718], [8.407, 7.594, 22.187], [1.953, 3.799, 16.411], [6.667, 10.146, 17.392], [10.229, 6.446, 18.787], [3.45, 7.654, 18.039], [1.585, 7.758, 20.038], [10.156, 10.254, 23.292], [5.136, 6.383, 18.452], [9.282, 9.968, 16.567], [0.779, 8.332, 17.502], [3.158, 6.478, 21.904], [6.658, 10.258, 23.291], [10.158, 9.007, 21.705], [8.32, 7.713, 20.008], [6.8, 9.158, 19.384], [2.877, 10.393, 17.929], [1.405, 2.345, 22.195], [8.408, 2.347, 22.193], [3.155, 10.254, 23.29], [8.411, 3.712, 23.67], [0.652, 10.119, 12.914], [0.528, 3.587, 15.087], [3.155, 5.007, 23.296], [6.66, 1.229, 21.901], [6.793, 7.644, 17.92], [4.908, 6.154, 23.721], [8.41, 8.961, 23.662], [3.016, 3.437, 19.537], [3.155, 9.006, 21.704], [1.947, 5.888, 16.346], [6.668, 8.92, 14.414], [8.632, 10.201, 19.321], [8.4, 4.48, 16.976], [3.836, 5.771, 15.266], [4.649, 0.738, 15.717], [3.023, 9.722, 13.828], [4.821, 9.454, 14.88], [9.884, 4.428, 10.915], [2.666, 7.901, 12.003], [4.095, 2.099, 14.359], [6.655, 3.257, 19.72], [0.024, 2.815, 11.984], [8.071, 1.962, 15.517], [5.159, 5.514, 16.656], [9.122, 3.653, 15.397], [0.859, 6.468, 12.434], [3.435, 3.823, 15.076], [7.733, 8.69, 16.215], [1.409, 3.435, 13.247], [10.165, 1.618, 17.714], [6.48, 4.085, 17.0], [0.339, 7.266, 15.832], [3.972, 7.546, 14.453], [7.33, 2.224, 13.768]]}, "structure_after_r2SCAN": {"cell_angstrom": [10.5, 10.5, 29.0], "elements": "O Si Si Si O O O Si O O O O O O O Si O O Si Si O O Si O O Si O O Si O Si O Si O Si O O O Si O O O O O Si Si O O O Si O O O O Si O O Si O O O O O Si O Si O Si Si Si O O O O O Hf O Hf O O Hf Hf Hf Hf Hf O O O Hf O O O O Hf O Hf O O O O O O O O O O O O O Hf O Hf Hf O Hf Hf O O O O Hf Hf O O O Hf O O Hf O Hf Hf Hf O O O Hf O O O O Hf O O O O O Mg O O Mg Mg O Mg Mg O O O Mg Mg O Mg Mg O Mg Mg O Mg", "tags": "111010100110101011000100100011101000011111101111011010101000010100111010111121111111212121222221221212221222122122211111211122211122221122122121111111111111111111111111", "positions_angstrom": [[3.566, 6.084, 10.192], [6.011, 9.12, 10.412], [2.816, 8.024, 13.491], [6.634, 8.382, 7.536], [5.632, 1.87, 12.947], [3.826, 2.789, 8.851], [7.759, 4.796, 11.25], [9.465, 2.589, 8.304], [0.504, 2.255, 7.84], [8.818, 8.99, 12.669], [2.015, 7.965, 9.346], [0.215, 10.23, 7.798], [6.549, 8.141, 11.581], [9.564, 5.928, 6.117], [6.27, 0.073, 11.002], [0.152, 10.073, 6.162], [1.476, 0.321, 15.218], [2.631, 5.249, 12.66], [8.408, 1.641, 5.867], [4.251, 2.934, 7.312], [5.741, 6.997, 7.538], [4.48, 8.667, 10.084], [5.97, 5.375, 7.459], [7.142, 5.053, 6.395], [6.348, 2.649, 10.426], [5.689, 0.572, 6.129], [8.088, 7.968, 6.993], [10.138, 7.206, 8.427], [9.552, 1.72, 11.314], [0.704, 5.817, 10.376], [6.395, 4.261, 10.467], [8.391, 1.663, 7.502], [3.063, 2.18, 10.136], [6.766, 9.087, 8.979], [2.854, 0.858, 6.175], [1.548, 0.157, 5.503], [4.211, 0.313, 5.459], [9.876, 0.203, 10.742], [0.581, 7.268, 9.71], [2.525, 1.623, 13.228], [5.124, 4.647, 11.436], [6.55, 2.2, 17.566], [2.7, 3.539, 10.944], [4.683, 4.481, 7.012], [10.082, 9.494, 11.805], [3.26, 7.665, 10.344], [7.861, 4.06, 13.884], [9.283, 2.604, 9.892], [3.076, 2.492, 6.25], [1.896, 0.239, 13.683], [7.631, 6.628, 13.272], [6.43, 4.784, 8.895], [10.517, 8.152, 10.983], [9.149, 4.119, 7.908], [8.244, 5.211, 12.843], [2.651, 0.53, 7.785], [1.7, 1.297, 9.906], [9.586, 7.378, 6.894], [9.504, 0.503, 5.469], [8.792, 3.213, 5.469], [6.974, 1.133, 5.279], [4.11, 1.286, 10.924], [6.045, 9.573, 6.624], [5.662, 1.511, 11.377], [5.433, 1.809, 7.166], [8.686, 4.574, 6.414], [8.273, 1.574, 12.183], [7.423, 8.199, 12.967], [3.506, 4.916, 11.336], [1.196, 0.878, 8.419], [9.84, 5.346, 12.643], [10.424, 8.464, 5.996], [8.547, 2.172, 19.75], [4.927, 2.387, 19.735], [1.574, 2.151, 19.866], [8.303, 0.944, 17.081], [10.311, 1.034, 21.65], [3.464, 8.938, 19.214], [6.782, 4.96, 18.624], [3.461, 2.481, 17.422], [4.872, 0.924, 17.542], [1.942, 6.217, 18.154], [10.304, 8.336, 19.297], [8.538, 6.035, 17.793], [6.811, 4.813, 23.038], [1.579, 4.2, 18.147], [5.063, 8.765, 23.403], [0.875, 10.071, 19.134], [5.063, 7.397, 21.933], [1.351, 7.54, 13.965], [3.307, 3.562, 21.453], [6.811, 6.28, 21.644], [10.315, 3.562, 21.456], [10.311, 4.811, 23.041], [3.309, 1.033, 21.647], [0.928, 10.199, 16.986], [5.058, 3.516, 23.403], [1.564, 8.761, 23.404], [9.05, 6.999, 16.13], [10.31, 6.281, 21.648], [5.188, 7.664, 19.784], [1.563, 3.515, 23.415], [1.56, 0.704, 23.465], [8.561, 0.708, 23.464], [5.161, 10.114, 19.179], [8.558, 5.959, 23.462], [6.818, 3.56, 21.455], [5.062, 0.706, 23.457], [3.687, 5.237, 19.0], [5.062, 2.147, 21.932], [6.819, 8.81, 21.45], [10.303, 1.287, 19.473], [1.56, 7.396, 21.93], [1.56, 5.958, 23.462], [8.562, 7.398, 21.93], [2.067, 3.649, 16.243], [6.817, 10.056, 17.247], [10.378, 6.317, 18.525], [3.595, 7.518, 17.772], [1.739, 7.598, 19.791], [10.311, 10.058, 23.036], [5.27, 6.254, 18.176], [9.426, 9.846, 16.404], [0.949, 8.202, 17.272], [3.313, 6.282, 21.648], [6.814, 10.062, 23.034], [10.313, 8.811, 21.449], [8.46, 7.516, 19.747], [6.937, 9.004, 19.188], [3.042, 10.252, 17.718], [1.56, 2.149, 21.939], [8.563, 2.151, 21.937], [3.31, 10.058, 23.034], [8.566, 3.516, 23.414], [0.734, 10.069, 12.776], [0.66, 3.418, 14.918], [3.31, 4.81, 23.039], [6.815, 1.032, 21.645], [6.916, 7.529, 17.678], [5.063, 5.958, 23.465], [8.565, 8.765, 23.406], [3.174, 3.303, 19.306], [3.31, 8.81, 21.448], [2.056, 5.738, 16.126], [6.774, 8.855, 14.293], [8.792, 10.016, 19.136], [8.578, 4.341, 16.813], [3.917, 5.636, 15.032], [4.798, 0.62, 15.565], [3.144, 9.634, 13.641], [4.93, 9.339, 14.76], [9.996, 4.365, 10.876], [2.705, 7.813, 11.867], [4.192, 1.975, 14.261], [6.801, 3.126, 19.462], [0.146, 2.748, 11.901], [8.244, 1.829, 15.375], [5.299, 5.385, 16.375], [9.28, 3.507, 15.243], [0.939, 6.417, 12.357], [3.504, 3.696, 14.864], [7.869, 8.59, 16.066], [1.589, 3.341, 13.132], [10.358, 1.494, 17.501], [6.642, 3.98, 16.737], [0.446, 7.129, 15.668], [4.081, 7.456, 14.29], [7.399, 2.129, 13.704]]}, "run_times": ["melt and quench of 2 cells with the learned potential PET-MAD, 64 runs (168 atoms): 2,048 to 5,435 s each on 4 vCPUs (AMD EPYC, Intel Xeon).", "r²SCAN relaxation, 128 runs (168 atoms): 111 to 1,016 s each on 16 vCPUs (AMD EPYC, Intel Xeon).", "HSE06 single point, 4 runs (168 atoms): 385 to 671 s each on 16 vCPUs (AMD EPYC, Intel Xeon)."]}